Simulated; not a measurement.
{"formula": "Sr2VMoO6", "space_group": "Cmme", "property": "a calculation that gave no result", "of": {"calculation": "the spins' linear response", "settings": {"transition": "Néel", "functional": "r2SCAN"}}, "method": {"name": "the spins' linear response, for the crystal as relaxed in r²SCAN+U (U = 1 eV on V and 2.7 eV on Mo)", "program": "our DFT code"}, "notes": ["The remaining notes are on the crystal's structure and ground state.", "In r²SCAN+U, our DFT code puts Mo₂O₃, of which our lists have no measured sample, 0.2 eV per Mo below a mixture of Mo and MoO₂, with the metal at its fitted energy. VASP, whose U acts on other orbitals, puts it 0.1 eV above. So the energy of a reaction in which trivalent Mo changes its valence is unsure by a few tenths of an eV per Mo, which can bear on the energy above the hull.", "The gap in r²SCAN+U may be too narrow, but a U on Mo or W can also open a gap in a crystal that is really a metal.", "r²SCAN+U can choose the wrong magnetic order, or give one to a crystal that really has none.", "A U can give moments to a compound with one d electron that really has none, as it does the metal SrVO₃, and VO₂, whose ions really pair.", "With a U, an order of the d orbitals can distort a crystal far more than it really does."], "caution": "The crystal's structure or ground state is in some doubt; see the notes after the results.", "structure": {"cell": {"a": 7.884, "b": 7.928, "c": 7.79}, "sites": [["Sr", "8n", 0.2499, 0.25, 0.2309], ["V", "4c", 0, 0, 0], ["Mo", "4d", 0, 0, 0.5], ["O", "4a", 0.25, 0, 0], ["O", "4b", 0.25, 0, 0.5], ["O", "4g", 0, 0.25, 0.5328], ["O", "4g", 0, 0.25, 0.9793], ["O", "8m", 0, 0.0237, 0.2395]], "relaxed_in": "r²SCAN+U (U = 1 eV on V and 2.7 eV on Mo)", "starting_structure": "a calculated one from the Materials Project"}, "ground_state": {"method": "r²SCAN+U", "program": "our DFT code", "energy_above_hull_meV_per_atom": 19, "magnetic_order": "antiferromagnetic"}, "notes_on_the_results": {"notes": ["The calculation in r²SCAN gave no ordering temperature. The response leaves out the U with which the crystal was relaxed. The response couldn't be completed, as happens where a moment dies on the finer mesh or the state is unstable, so there are no values.", "The remaining notes are on the crystal's structure and ground state.", "The crystal's relaxation began in space group Pmna with 20 atoms in the primitive cell, and didn't keep that symmetry.", "Another structure of this formula, one built by analogy with a form of Sr₂MnMoO₆, in space group I4/m, lies 12 meV per atom below the crystal.", "The lowest calculated mixture of competing phases rests on the fitted energy of Mo, with which that metal's compounds are usually off by 0.1 eV for each of its atoms, and seldom by over 0.3. Alloys and other metal-rich compounds of Mo are left out in r²SCAN+U, and one of them might lower the mixture."]}, "run_times": {"this_calculation": ["Our DFT code, r²SCAN single point (40 atoms, 36 k-points, spin-polarised, light settings): 94 s on 16 vCPUs (AMD EPYC).", "Our DFT code, r²SCAN single point with exchange couplings, stopped by an error (40 atoms, 224 k-points, spin-polarised): 78 min on 32 vCPUs (Intel Xeon).", "Together these used 42 vCPU-hours."]}}